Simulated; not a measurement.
{"formula": "LaTa7O19", "space_group": "P-6c2", "property": "lattice thermal conductivity", "of": {"temperature_K": 300}, "method": {"name": "the phonons' Boltzmann equation with three-phonon, four-phonon and isotope scattering, and wave-like tunnelling between branches, on forces from r²SCAN", "program": "The DFT code, and phono3py 4.13, with our own scripts for the force constants, the four-phonon rates and the isotopes' scattering", "known_error": "In our test of r²SCAN near 300 K on 7 crystals with such strongly damped phonons, it was typically a factor of 1.4 from the measured value, and mostly too low. Our first tests had four-phonon rates from the quartic constants alone. With this record's method, on r²SCAN's or r²SCAN+rVV10's forces from the DFT code, 68 crystals' conductivities near 300 K lay a median of 12% above their measured values, and missed them by a factor of 1.3 on average. Most of those have no molecular ion."}, "notes": ["The crystal is taken as perfectly ordered, and any mixing of its elements on one kind of site, as in a solid solution, would usually lower the conductivity, and greatly if their masses differ widely.", "The conductivity is a mean over directions, for the perfect lattice as it is at 0 K, whether or not that survives to this temperature.", "The force constants were fitted to the forces in 26 randomly displaced supercells, with Born charges found by perturbation theory with r²SCAN.", "The strongest bonds set the cubic forces' share, which says little of a loosely held atom.", "The carriers' medians are weighted by the heat that each mode carries, and that of the free path needn't be the product of the other two. These medians follow whichever modes still carry the heat, so more scattering can raise them.", "The carriers' speed along a direction is only its part that way, and the figures that name no direction are of the mean.", "Branches are counted from the lowest at each wavevector.", "The phonons' mesh has 75 wavevectors, and a listed mode's share of the heat is that of all its equivalent wavevectors together. The modes nearest Γ also stand for the longer waves that the mesh misses, so their shares, and those of the lowest frequencies, depend on the mesh. The four-phonon rates are sampled at random, so the lifetime and share of a mode that is scattered mostly that way can be far off.", "Tunnelling between branches is in the conductivity, and is left out of the shares of the heat and of the medians.", "The grains' walls are taken to scatter every phonon. The values by axis within one grain have the bulk crystal's tunnelling.", "An element's sites are numbered in the order in which the structure lists them.", "Wavevectors q are in the reciprocal axes of the conventional cell.", "The values leave out spin–orbit coupling.", "The remaining notes are on the crystal's structure and ground state.", "In a wide-gap oxide of Ti, V, Nb, Ta, Mo or W, the gap in r²SCAN is typically 0 to 15% below the measured edge of absorption, by our tests.", "With spin–orbit coupling a gap in r²SCAN is usually too narrow, so it needn't be nearer the real one than the gap without."], "caution": "Some of these results are doubtful; see the notes after them.", "values": {"conductivity_W_per_m_K": 1.9, "conductivity_by_axis_W_per_m_K": {"a": 1.2, "b": 1.2, "c": 3.3}, "isotopically_pure_conductivity_W_per_m_K": 1.9, "conductivity_in_100_nm_grains_W_per_m_K": 1.5, "conductivity_by_axis_within_one_100_nm_grain_W_per_m_K": {"a": 1.2, "b": 1.2, "c": 2.1}, "frequency_below_which_heat_is_carried_in_100_nm_grains_cm-1": {"50%": 97, "90%": 351}, "percent_of_heat_by_the_lowest_three_branches_in_100_nm_grains": 23, "lattice_thermal_diffusivity_mm2_per_s": 0.75, "isochoric_heat_capacity_MJ_per_m3_K": 2.48, "heat_carriers": {"median_free_path_nm": null, "median_speed_km_per_s": 2.9, "median_lifetime_ps": null, "percent_of_heat_capacity_that_carries_half_the_heat": null}, "heat_carriers_along_the_best_direction": {"median_speed_km_per_s": 2.9, "median_lifetime_ps": null, "percent_of_heat_capacity_that_carries_half_the_heat": null}, "heat_carriers_along_the_worst_direction": {"median_speed_km_per_s": 1.4, "median_lifetime_ps": null, "percent_of_heat_capacity_that_carries_half_the_heat": null}, "frequency_below_which_heat_is_carried_cm-1": {"50%": 38, "90%": 232}, "percent_of_heat_by_frequency_cm-1": {"0 to 50": 56, "50 to 100": 15, "100 to 150": 13, "150 to 200": 5, "200 to 250": 2, "250 to 300": 1, "300 to 350": 2, "350 to 400": 1, "400 to 450": 1, "over 450": 4}, "percent_of_heat_by_branch": {"1": 21, "2": 20, "3": 3, "4": 3, "5": 10, "6": 2, "7 to 162": 41}, "modes_that_carry_the_most_heat": [{"branch": 2, "at": "q = (0, 0, 1/3)", "equivalent_wavevectors": 2, "frequency_cm-1": 17, "speed_km_per_s": 2.9, "lifetime_ps": null, "percent_of_heat": null}, {"branch": 1, "at": "q = (0, 0, 1/3)", "equivalent_wavevectors": 2, "frequency_cm-1": 17, "speed_km_per_s": 2.9, "lifetime_ps": null, "percent_of_heat": null}, {"branch": 5, "at": "q = (0, 0, 1/3)", "equivalent_wavevectors": 2, "frequency_cm-1": 39, "speed_km_per_s": 6.8, "lifetime_ps": null, "percent_of_heat": null}, {"branch": 10, "at": "q = (0, 0, 1/3)", "equivalent_wavevectors": 2, "frequency_cm-1": 74, "speed_km_per_s": 5.9, "lifetime_ps": null, "percent_of_heat": null}, {"branch": 3, "at": "q = (0, 0, 1/3)", "equivalent_wavevectors": 2, "frequency_cm-1": 32, "speed_km_per_s": 2.5, "lifetime_ps": null, "percent_of_heat": null}, {"branch": 4, "at": "q = (0, 0, 1/3)", "equivalent_wavevectors": 2, "frequency_cm-1": 32, "speed_km_per_s": 2.5, "lifetime_ps": null, "percent_of_heat": null}, {"branch": 14, "at": "q = (1/5, 0, 1/3)", "equivalent_wavevectors": 12, "frequency_cm-1": 98, "speed_km_per_s": 2.9, "lifetime_ps": null, "percent_of_heat": null}, {"branch": 2, "at": "q = (1/5, 0, 0)", "equivalent_wavevectors": 6, "frequency_cm-1": 36, "speed_km_per_s": 2.5, "lifetime_ps": null, "percent_of_heat": null}], "heat_capacity_weighted_anharmonic_linewidth_percent_of_frequency": 6.8, "that_linewidth_without_four_phonon_scattering_percent": 4.3, "cubic_forces_at_classical_thermal_displacements_percent_of_harmonic": 12, "four_phonon_percent_of_heat_carrying_phonons_scattering": 26, "tunnelling_percent_of_conductivity": 40}, "structure": {"cell": {"a": 6.243, "c": 20.029}, "sites": [["La", "2a", 0, 0, 0], ["Ta", "2c", "1/3", "2/3", 0], ["Ta", "12l", 0.0265, 0.3351, 0.1563], ["O", "4g", 0, 0, 0.1327], ["O", "4h", "1/3", "2/3", 0.1681], ["O", "6k", 0.0425, 0.2905, 0.25], ["O", "12l", 0.0977, 0.3888, 0.0575], ["O", "12l", 0.4206, 0.0877, 0.6538]], "relaxed_in": "r²SCAN", "starting_structure": "a calculated one from the Materials Project"}, "ground_state": {"method": "r²SCAN", "program": "dft", "energy_above_hull_meV_per_atom": 0, "magnetic_order": "none"}, "notes_on_the_results": {"notes": ["The isotopes' scattering is by Tamura's formula, with each atom's density of modes from our own sum over 6,172 wavevectors, in place of phono3py's widths.", "The four-phonon rates are our own sum of the golden rule. Beside the quartic constants, their amplitude has the cubic ones in second order, which cancel much of the quartic term where stiff bonds swing. Here four-phonon scattering still gives much of the mean linewidth. Small errors in the fitted constants can spoil that cancellation, so the linewidth may be too high, and the conductivity too low.", "Resonances, which the three-phonon rates already count, are subtracted from the four-phonon ones, and a rate that then falls below zero is set to zero.", "The conductivity may not be converged, since the mesh of phonons has only 75 wavevectors.", "In a piezoelectric crystal single modes' lifetimes are sensitive to the dynamical quadrupoles, which are left out. So the listed modes have no lifetimes or shares of the heat, and only the speed is given for the carriers.", "The conductivity would be 34% higher without four-phonon scattering, and unchanged in the relaxation-time approximation.", "Our own correction for the longest sound waves, which phono3py's mesh samples poorly, has taken 6% off the conductivity.", "Tunnelling isn't calculated again for the mean values without four-phonon scattering, with one isotope of each element and in grains, but is held at 0.75 W/(m K).", "By the fitted force constants, the lowest optical mode at Γ is 42 cm⁻¹, moving the atoms mostly perpendicular to c, with 82% of its kinetic energy on Ta (71% on Ta2 and 11% on Ta1) and 11% on O; and the lowest mode of the waves that double the cell, at A, is 25 cm⁻¹, moving the atoms mostly perpendicular to c, with 77% of its kinetic energy on Ta (67% on Ta2) and 16% on O. Under 40 cm⁻¹ the fit can be off by tens of cm⁻¹, and can hide a weak instability.", "At 300 K its phonons are strongly damped. Heat then also shifts their frequencies, which is left out, and can change the value by a third or more.", "A separate calculation of its harmonic spectrum, by frozen waves, found no imaginary mode at its own wavevectors.", "The remaining notes are on the crystal's structure and ground state.", "The ground state's band edges weren't searched for again with spin–orbit coupling, so its gap with that may be too wide."]}, "run_times": {"this_property": ["Drawing of randomly displaced supercells: 4 s on 4 vCPUs (Intel Xeon).", "r²SCAN single point, 30 runs: from 19 s (162 atoms, 2 k-points) to 2.4 min (270 atoms, 2 k-points) on 16 vCPUs, summing to 25 min.", "r²SCAN DFPT permittivity and Born charges with their ground state (54 atoms, 32 k-points, further k-points of its own for the field's response): 59 s on 16 vCPUs (AMD EPYC).", "phono3py and our own script, phonon Boltzmann transport with three-phonon scattering and randomly sampled four-phonon processes, after a fit of force constants to given forces (54 atoms, 75 three-phonon q-points): 31 min on 16 vCPUs (AMD EPYC).", "Together these used 15 vCPU-hours."]}}